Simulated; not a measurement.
{"formula": "Cu2AlSe2S", "space_group": "Cc", "property": "surface energy and work function", "of": {"face": "(1 1 0)", "terminations": ["Cu, with S at 0.53 Å beneath it as cut", "Se, with Cu at 0.64 Å beneath it as cut"]}, "method": {"name": "r²SCAN on a slab", "program": "dft", "known_error": "In our r²SCAN tests, work functions were 0.2 eV too low on average and up to 0.7 (37 faces of 16 crystals), and five elements' mean surface energies within 21% of measurement; compounds' are untested."}, "notes": ["The surface stress is rough: in our test on one face of a metal, it went from 0.8 to 1.9 N/m with the mesh and the thickness.", "The cut breaks 9.1 Cu–Se (2.38 to 2.47 Å) and 2.3 Cu–S (2.26 Å) bonds per nm², for the two new faces together.", "The slab's two sides differ, so its energy and stress are their means, and any pair of numbers is in the order of the terminations.", "The slab is bare and stoichiometric. A learned potential (PET-OMat) chose its cut and starting positions, from which r²SCAN relaxed it, with its middle held. A reconstruction may have been missed, and no other thickness was tried."], "caution": "Some of these results are doubtful; see the notes after them.", "values": {"mean_surface_energy_J_per_m2": 0.48, "work_function_eV": [5.14, 5.94], "mean_tensile_surface_stress_averaged_over_directions_N_per_m": 0.0, "outer_atoms_move_out_from_slab_middle_A": [{"Cu": -0.87}, {"Se": -0.05}]}, "structure": {"cell": {"a": 6.703, "b": 11.546, "c": 6.661, "beta": 110.46}, "sites": [["Cu", "4a", 0, 0.0747, 0], ["Cu", "4a", 0.0199, 0.2401, 0.5213], ["Al", "4a", 0.0379, 0.4143, 0.026], ["Se", "4a", 0.3925, 0.0833, 0.139], ["Se", "4a", 0.3975, 0.2539, 0.6406], ["S", "4a", 0.3954, 0.4174, 0.1402]], "relaxed_in": "r²SCAN", "starting_structure": "a calculated one from the Open Quantum Materials Database", "slab": {"atoms": 24, "thickness_A": 11.0, "surface_cell": {"a": 6.66, "b": 6.68, "gamma": 79.9}}}, "ground_state": {"method": "r²SCAN", "program": "dft", "energy_above_hull_meV_per_atom": 16, "magnetic_order": "none"}, "notes_on_the_results": {"notes": ["Relaxing forms new Cu–Cu bonds of 2.50 Å.", "It moves Cu atoms by up to 1.3 Å, so the values are of a face that has rearranged, and may no longer end as it was cut.", "Another cut of this face gives 0.55 J/m², as the mean of its two sides."]}, "run_times": {"this_property": ["The learned potential PET-OMat, first guess at the structure, which DFT may not use (12 atoms): 7 s on 4 vCPUs (Intel Xeon).", "The learned potential PET-OMat, screening and relaxations of candidate slabs, 3 runs (at most 112 atoms): from 83 s (1 face) to 5.0 min (14 faces) on 16 vCPUs (Intel Xeon), summing to 7.8 min.", "r²SCAN relaxation in a fixed cell, 4 runs (24 atoms, 36 k-points, cell with vacuum, 5 steps): 38 to 99 s each on 16 vCPUs, summing to 4.6 min.", "r²SCAN single point, 7 runs: from 48 s (12 atoms, 891 k-points) to 2.4 min (12 atoms, 972 k-points) on 16 vCPUs, summing to 9.8 min.", "Together these used 5.9 vCPU-hours.", "These runs were for 4 cuts of its faces together."]}}